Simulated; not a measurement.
{"formula": "AsP", "space_group": "C2/m", "property": "point defect", "of": {"defect": "Se on P's site"}, "method": {"name": "HSE06 supercell at one k-point, with the atoms held where r²SCAN+rVV10 left them after a search in PBEsol, and corrected for its size", "program": "VASP 6.6.1, with our DFT code for the band gap and the permittivities, and pydefect 0.10.1 for the correction", "known_error": "Twenty donors' levels were 0.13 eV from measured ones on average, but the eight deeper than 0.1 eV were 0.3 off and the worst 1.2; those tests had no host whose gap r²SCAN closes."}, "notes": ["Charges from +3 to −1 were calculated, in a supercell of 48 atoms whose images lie 11.0 Å apart. There, at one mean-value k-point, away from Γ, VASP relaxed 15 defect structures with PBEsol, and then, with r²SCAN+rVV10, the best at each charge that the defect held. A relaxation stops, often at its first step in the second functional, once it is predicted to gain under 4 meV more in the first or 8 meV in the second, and that gain is counted. One that runs out of steps may have up to 50 meV left. The size correction (after Kumagai and Oba) uses a static permittivity of 5.8 to 10.9 by axis, from our DFT code's perturbation theory with r²SCAN. That functional gives this crystal next to no gap, so the permittivity is a rough one, from a coarse k-mesh that avoids the points of high symmetry, and with the response to a field in HSE06."], "caution": "Some of these results are doubtful; see the notes after them.", "values": {"host_band_gap_eV": 0.27, "stable_charges": null, "transition_levels": [{"charges": "0/-1", "above_valence_band_eV": null, "below_conduction_band_eV": null}]}, "structure": {"cell": {"a": 10.958, "b": 3.417, "c": 5.94, "beta": 122.3}, "sites": [["As", "4i", 0.1722, 0, 0.338], ["P", "4i", 0.3127, 0, 0.143]], "relaxed_in": "r²SCAN+rVV10", "starting_structure": "a calculated one from the Alexandria database"}, "ground_state": {"method": "r²SCAN+rVV10", "program": "our DFT code", "energy_above_hull_meV_per_atom": 56, "magnetic_order": "none"}, "notes_on_the_results": {"notes": ["VASP then ran HSE06 on two of the defect's structures and on the perfect cell, with the atoms held. Those are the states that were stable in r²SCAN or might become so, and the hybrid hasn't tested any other charge. The valence-band top is the perfect cell's highest level, moved by r²SCAN's step from its k-point to the true top, and the gap of 0.3 eV is HSE06's by our DFT code.", "As the Fermi level rises through the gap, the defect's charge seems to go from 0 to −1. (0/−1) isn't settled, and came out shallow: no deeper state of its hole was found, and a hydrogen-like model with a calculated band mass of 0.39 free-electron masses binds it by roughly 0.069 eV. No positive state was found to be stable in the gap.", "Counting from the valence-band top, the study from r²SCAN+rVV10's energies, in the same gap, has (0/−1) shallow, about 0.069 eV from the valence-band top by a hydrogen-like model. Not all of that study's levels are settled.", "At a charge of −1, it has 1 P at 2.28 Å and 1 As at 2.42 Å, where P had 2 P at 2.28 Å and 1 As at 2.37 Å (of which 1 P is now 3.57 Å away), and lies 0.6 Å off the site, and one P atom has moved 0.8 Å away from the defect's site.", "In HSE06 some of the charge is in a band at a charge of 0, so that state is left out.", "These further numbers aren't settled. A state at a charge of 0 isn't counted, since some of the charge is in a band. If it is counted, then by HSE06's own states, at 0 and −1, (0/−1) lies 0.10 eV below the conduction-band bottom. The energy of so spread a hole depends on the cell. At its one k-point, the perfect crystal's highest filled level lies 0.15 eV below the valence-band top, and the hole gains up to 0.12 eV by exchange with itself.", "With so narrow a gap in r²SCAN the bands are far from parabolic, so the band mass is rough, and so is a shallow level's depth. Only the nearest neighbours are listed, so longer bonds may be left out.", "The study in r²SCAN has this doubt. By a count of its electrons it could be a donor, but no run at a positive charge gave a state that is counted. r²SCAN's valence band lies above HSE06's, and may cover a donor level. So any level near that band may be wrong, and a positive charge may be stable.", "In r²SCAN+rVV10 the crystal's bands meet or nearly do, so its step to the valence-band top is rough.", "The remaining notes are on the crystal's structure and ground state.", "Another structure of this formula, one from the Materials Project in space group C2/m too but with its atoms arranged differently, lies 31 meV per atom below the crystal.", "The ground state's bands, in r²SCAN+rVV10, touch or overlap only slightly, and that functional can close a real gap."]}, "run_times": {"this_property": ["Our DFT code, r²SCAN single point, 2 runs (4 atoms): 4 s (108 k-points) and 8 s (384 k-points) on 4 vCPUs (AMD EPYC).", "Our DFT code, r²SCAN single point (4 atoms, 2,304 k-points): 10 s on 16 vCPUs (AMD EPYC).", "Our DFT code, r²SCAN single point with band energies, 2 runs (4 atoms, 560 k-points): 8 s (bands at 614 k-points) and 15 s (bands at 2,242 k-points) on 16 vCPUs (AMD EPYC).", "Our DFT code, r²SCAN single point with band energies, 3 runs (4 atoms): from 7 s (225 k-points, bands at 4 k-points) to 11 s (560 k-points, bands at 30 k-points) on 4 vCPUs, summing to 27 s.", "Our DFT code, HSE06 single point with band energies, 4 runs (4 atoms, 189 k-points): from 63 s (bands at 5 k-points) to 99 s (bands at 11 k-points) on 16 vCPUs (Intel Xeon), summing to 5.5 min.", "Our DFT code, r²SCAN DFPT permittivity and Born charges with their ground state (4 atoms, 108 k-points): 3.5 min on 4 vCPUs (Intel Xeon).", "Our DFT code, HSE06 DFPT permittivity and Born charges with their ground state (4 atoms, 108 k-points): 27 min on 16 vCPUs (Intel Xeon).", "Our DFT code, r²SCAN DFPT Γ-point phonons with their ground state (4 atoms, 108 k-points): 15 s on 16 vCPUs (Intel Xeon).", "pydefect, finite-size charge corrections, 15 runs: 2 to 3 s each on 4 vCPUs (AMD EPYC), summing to 35 s.", "Its runs, timed or not, include those on the perfect crystal, and the semilocal search for the defect's structures."]}}